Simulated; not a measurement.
{"formula": "Fr2NpCl6", "space_group": "P-3m1", "property": "refractive index and optical absorption", "method": {"name": "r²SCAN+rVV10 by independent particles, moved to HSE06's gap, without excitons, local fields, phonons or spin–orbit coupling", "program": "dft", "known_error": "We have no test on magnets, and in our tests on 54 other crystals with direct gaps over 1.2 eV, it missed the refractive index measured below the gap by 3% on average."}, "notes": ["In a magnet one shift for all transitions is crude, and those within an ion's own shell, which colour many such crystals, are missing. With Np, spin–orbit coupling could lower the edge by anything from almost nothing to about 1.2 eV, and no value from this spectrum is corrected for that. If p, d or f levels of Np form a band edge, spin–orbit coupling mixes them, which can brighten a weak or forbidden transition, though not one that parity forbids, and can shrink the spread between polarisations. r²SCAN+rVV10 misplaces the f levels of Np, so the transitions from or to them are unreliable.", "Spin–orbit coupling, which is left out, splits a partly filled f shell, and may change the gap and this spectrum markedly.", "The onsets share the error of HSE06's gap. We have no test on such magnets, and in our tests on four magnetic dioxides of actinides HSE06 missed the measured gap by 0.3 eV on average.", "The remaining notes are on the crystal's structure and ground state.", "Nearly all the compounds of Fr from which the hull is built are copies of like elements' compounds, so a missing competing phase is likelier than usual.", "A partly filled 5f shell has several states in r²SCAN, and a calculation can end in one that is up to 0.1 eV per atom above the lowest, with another gap and another ranking of the magnetic orders.", "The ground state's moments on neptunium are the spins alone, without the orbital moments that spin–orbit coupling brings. The real moments on neptunium, and their order, may be quite different, or they may vanish.", "r²SCAN puts the filled 5f levels of neptunium too high and the empty ones too low, so the real gap may be much wider than r²SCAN's, as it was by 1.5 to 2 eV in our tests of three dioxides.", "With spin–orbit coupling a gap in r²SCAN+rVV10 is usually too narrow, so it needn't be nearer the real one than the gap without.", "r²SCAN+rVV10 can choose the wrong magnetic order, or give one to a crystal that really has none."], "caution": "Some of these results are doubtful; see the notes after them.", "structure": {"cell": {"a": 7.491, "c": 6.046}, "sites": [["Fr", "2d", "1/3", "2/3", 0.2666], ["Np", "1a", 0, 0, 0], ["Cl", "6i", 0.1671, 0.8329, 0.7604]], "relaxed_in": "r²SCAN+rVV10", "starting_structure": "a guess, made by putting other elements into another crystal's structure, with its cell estimated from like compounds, by learned potentials and a fit to DFT's volumes"}, "values": {"refractive_index_at_long_wavelengths": 1.74, "electronic_permittivity": 3.04, "refractive_index_at_589_nm": 1.77, "refractive_index_at_589_nm_by_polarisation": {"across c": 1.77, "along c": 1.76}, "birefringence_at_long_wavelengths": 0.018, "birefringence_at_589_nm": 0.019, "abbe_number": 40, "onset_of_direct_absorption_at_1_per_μm_eV": 4.85, "onset_above_band_gap_eV": 1.16, "onset_of_direct_absorption_at_10_per_μm_eV": 4.93, "direct_absorption_at_589_nm_per_μm": 0, "efficiency_of_an_ideal_solar_cell_0.5_μm_thick_by_direct_absorption_percent": 0.1}, "ground_state": {"method": "r²SCAN+rVV10", "program": "dft", "energy_above_hull_meV_per_atom": 0, "magnetic_order": "antiferromagnetic"}, "notes_on_the_results": {"notes": ["Every transition is moved up by 1.84 eV, which makes the least direct gap 3.70 eV, as in HSE06. That is also its band gap.", "The transition across r²SCAN+rVV10's least direct gap is forbidden or nearly so: its Kane energy 2|p|²/m is under 0.01 eV. The first transition at that point whose mean Kane energy is 1 eV or more lies 3.01 eV higher.", "Direct absorption that is under 1 per μm, but can still matter in a thick piece, begins at the least direct gap of 3.70 eV.", "Some polarisation reaches 1 per μm at 3.75 eV, but from 3.84 to 4.72 eV none does, and only at 4.88 eV do they all. By axis, it is first reached at 3.78 eV across c and 4.84 eV along c. In between, the strongest absorption falls back to 0.00 per μm, at 4.39 eV.", "Up to 11 eV, the mean ε₂, smoothed by 0.1 eV, has peaks of 0.76 at 5.0 eV, 0.87 at 6.0 eV, 4.0 at 6.7 eV and 2.9 at 8.9 eV.", "The order of its spins splits polarisations that the given structure makes alike, so the spread of the onsets is unsure, and the birefringence may owe something to that order.", "A weaker band lies below the main absorption, and the onset at 1 per μm may be either's."]}, "run_times": {"this_property": ["HSE06 single point with band energies, 2 runs (18 atoms, 12 k-points, bands at 4 k-points, spin-polarised): 10 to 11 min each on 32 vCPUs (Intel Xeon).", "PBEsol+U single point, 2 runs (18 atoms, 9 k-points, spin-polarised): 37 to 67 s each on 4 vCPUs (Intel Xeon).", "PBEsol+U search for the lowest filling of the orbitals (18 atoms, 9 k-points, spin-polarised, light settings): 7.4 min on 4 vCPUs (Intel Xeon).", "r²SCAN+rVV10 single point with independent-particle optics, 2 runs (18 atoms, 72 k-points, spin-polarised): 2.8 min (1 k-point for the optics, 60 empty bands) and 30 min (126 empty bands, k·p interpolation between the k-points) on 16 vCPUs (Intel Xeon).", "Together these used 21 vCPU-hours."]}}